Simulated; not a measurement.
{"formula": "Eu3GaO6", "space_group": "Cmc2_1", "property": "Bader charges", "method": {"name": "r²SCAN, with Bader's analysis of the density", "program": "our DFT code", "known_error": "In our tests on over 100 crystals, our DFT code's and VASP's mean charges of an element differed by 0.01 e in the median, and by about 0.3 e at most, in perchlorates, where our DFT code's match a calculation with all the electrons."}, "notes": ["A Bader charge is not an oxidation state: in a salt it's usually smaller, and in an alloy it also counts how the atoms share the space.", "Our own script averages the atoms' charges, and gives any maximum of the density on a bond between two like atoms of a non-metal or metalloid to those atoms.", "The remaining notes are on the crystal's structure and ground state.", "r²SCAN puts Eu's filled 4f levels too high, which narrows the gap of a compound of divalent Eu or closes it, and its volume can be 5% too small. It also binds trivalent Eu too weakly, by about 0.6 eV for each Eu atom beyond its usual error, in our test against measurement.", "Beside the open 4f shell of trivalent Ce, Eu or Yb, the gap in r²SCAN usually opens at the 4f levels, and was 4 to 8 times too narrow in our tests on five oxides.", "r²SCAN can choose the wrong magnetic order, or give one to a crystal that really has none."], "caution": "The crystal's structure or ground state is in some doubt; see the notes after the results.", "values": {"mean_charges_e": {"Eu": 2.07, "Ga": 1.85, "O": -1.34}, "mean_basin_volumes_Å3": {"Eu": 15.1, "Ga": 9.4, "O": 14.3}}, "structure": {"cell": {"a": 9.028, "b": 11.371, "c": 5.489}, "sites": [["Eu", "4a", 0, 0.1053, 0], ["Eu", "8b", 0.1928, 0.3939, 0.0399], ["Ga", "4a", 0, 0.308, 0.5778], ["O", "4a", 0, 0.2859, 0.247], ["O", "4a", 0, 0.4581, 0.7134], ["O", "8b", 0.1542, 0.237, 0.7517], ["O", "8b", 0.1597, 0.0156, 0.2725]], "relaxed_in": "r²SCAN", "starting_structure": "a measured one from the Crystallography Open Database"}, "ground_state": {"method": "r²SCAN", "program": "our DFT code", "energy_above_hull_meV_per_atom": 0, "magnetic_order": "ferromagnetic"}, "notes_on_the_results": {"notes": ["The remaining notes are on the crystal's structure and ground state.", "Its Eu has a moment of about 6 μB, which marks it as trivalent, or nearly so. The real trivalent ion has no moment in its ground state, since its orbital moment, which is left out here, cancels its spin. r²SCAN also puts its one empty majority-spin 4f level at or just above the Fermi level, which closes any real gap or makes it far too narrow."]}, "run_times": {"this_property": ["Our DFT code, r²SCAN single point with Bader charges (20 atoms, 128 k-points, spin-polarised): 1.7 min on 16 vCPUs (AMD EPYC)."]}}